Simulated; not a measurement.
{"formula": "CsNaGe2Br6", "space_group": "C2/c", "property": "relaxed structure and formation energy", "method": {"name": "r²SCAN+rVV10", "program": "dft"}, "notes": ["The hull is built from a list of measured and predicted phases of these elements, in the same method. Most of those were relaxed by a learned potential and then loosely by DFT, which in a few left the potential's cell as it was.", "A label such as Br1 counts that element's sites, in the structure's order.", "The formation energy is relative to bcc Cs, bcc Na, diamond Ge and solid Br₂.", "Our list of phases has no other structure of this formula, so none was compared.", "The gap of a halide in r²SCAN+rVV10 is typically 25 to 35% too narrow, by our tests."], "caution": "Some of these results are doubtful; see the notes after them.", "structure": {"cell": {"a": 8.981, "b": 17.511, "c": 11.132, "beta": 128.18}, "sites": [["Cs", "4e", 0, 0.0837, 0.25], ["Na", "4e", 0, 0.794, 0.25], ["Ge", "8f", 0.0461, 0.385, 0.1274], ["Br", "8f", 0.1291, 0.0812, 0.645], ["Br", "8f", 0.124, 0.2462, 0.1214], ["Br", "8f", 0.0867, 0.5764, 0.4374]], "relaxed_in": "r²SCAN+rVV10", "before_relaxation": {"source": "a calculated one from the Alexandria database", "space_group": "C2/c", "cell": {"a": 12.341, "b": 15.56, "c": 10.673, "beta": 120.71}, "sites": [["Cs", "4e", 0, 0.1066, 0.25], ["Na", "4e", 0, 0.7744, 0.25], ["Ge", "8f", 0.1479, 0.4229, 0.1818], ["Br", "8f", 0.1106, 0.093, 0.6522], ["Br", "8f", 0.1173, 0.2759, 0.0617], ["Br", "8f", 0.1607, 0.4828, 0.4986]]}}, "values": {"formation_energy_eV_per_atom": -1.09, "energy_above_hull_meV_per_atom": 58, "cohesive_energy_eV_per_atom": 2.98, "band_gap_eV": 3.25, "gap_is_direct": false, "least_direct_gap_eV": 3.27, "density_g_per_cm3": 3.77, "volume_Å3_per_atom": 34.4, "magnetic_order": "none", "dimensions_of_bonding": 3, "is_polar": false, "nearest_neighbours_Å": {"Ge–Br": 2.45, "Na–Br": 2.86, "Cs–Br": 3.57}, "neighbours": {"Cs": "10 Br at 3.57 to 4.31 Å and 2 Ge at 4.07 Å", "Na": "6 Br (2 at 2.86, 2 at 3.03 and 2 at 3.62 Å) [2 more Br at 3.88 Å]", "Ge": "3 Br (1 at 2.45, 1 at 2.48 and 1 at 2.54 Å) [GeBr₃ trigonal pyramid]", "Br1": "1 Ge at 2.48 Å, 1 Na at 3.03 Å and 2 Cs at 3.57 and 3.79 Å", "Br2": "1 Ge at 2.54 Å, 2 Na at 2.86 and 3.62 Å and 1 Cs at 3.66 Å", "Br3": "1 Ge at 2.45 Å and 2 Cs at 4.22 and 4.31 Å"}, "shortest_distances_of_other_pairs_Å": {"Ge–Ge": 3.31, "Na–Ge": 3.76}, "lowest_mixture_of_other_formulas": [{"formula": "CsGeBr3", "space_group": "R3m", "share_of_atoms": 0.5, "formation_energy_eV_per_atom": -1.239, "structure_is_from": "the Materials Project"}, {"formula": "GeBr2", "space_group": "P2_1/c", "share_of_atoms": 0.3, "formation_energy_eV_per_atom": -0.563, "structure_is_from": "the Materials Project"}, {"formula": "NaBr", "space_group": "Fm-3m", "share_of_atoms": 0.2, "formation_energy_eV_per_atom": -1.8, "structure_is_from": "the Materials Project"}], "energy_above_that_mixture_meV_per_atom": 58}, "notes_on_the_results": {"notes": ["DFT reaches this structure both by itself and after a learned potential has taken the relaxation's first steps. No distortion of lower symmetry was looked for, except any that an order of spins or orbitals brings, so the crystal may be unstable against one.", "The crystal's relaxation moved far from the starting structure.", "Through its 6 Br, Na shares edges with 2 Na and 2 Ge, and corners with 2 Ge. Through its 3 Br, Ge shares an edge with 1 Na, and a corner with 1 Na. That count leaves out Cs.", "No moments survive from a start with parallel spins.", "The band gap is indirect, from Γ to the zone-boundary point k = (0, 1, 0). The least direct gap lies at the zone-boundary point k = (0, 1, 0). Here k is in the reciprocal axes of the conventional cell."], "on_the_method": {"known_error": "On compounds with a large volume per atom in our tests, it missed measured formation enthalpies by 0.06 eV per atom and volumes by 1.7% on average. Its competing phases and elements may have used any of our builds. Put on one zero, their energies agreed within 0.13 meV per atom in nine of ten, but about one magnetic run in fifty ended in another state."}}, "run_times": {"relaxation_and_ground_state": ["The learned potential PET-MAD, first guess at the structure, which DFT may not use (20 atoms): 12 s on 4 vCPUs (Intel Xeon).", "r²SCAN+rVV10 single point, 3 runs (20 atoms): from 11 s (18 k-points, spin-polarised) to 25 s (80 k-points) on 16 vCPUs (Intel Xeon), summing to 52 s.", "r²SCAN+rVV10 relaxation, 5 runs (20 atoms): from 13 s (12 k-points, 2 steps) to 53 s (20 k-points, 13 steps) on 16 vCPUs (Intel Xeon), summing to 2.3 min.", "r²SCAN+rVV10 single point with band energies, 2 runs (20 atoms, 16 k-points): 25 s (bands at 23 k-points) and 32 s (bands at 64 k-points) on 16 vCPUs (Intel Xeon).", "Together these used 67 vCPU-minutes."]}}